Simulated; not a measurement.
{"formula": "CdMnCl6", "space_group": "R-3m", "property": "band gap", "method": {"name": "HSE06, without phonons or spin–orbit coupling", "program": "dft", "known_error": "In our tests on 44 magnetic insulators of 3d metals, HSE06 missed the measured gap, mostly an edge of absorption, by 0.7 eV on average, and was usually too wide."}, "notes": ["Whether the gap is direct is judged in the zone of the magnetic cell, which is twice as large as the crystal's primitive cell and folds its bands.", "The remaining notes are on the crystal's structure and ground state.", "r²SCAN+U+rVV10 can choose the wrong magnetic order, or give one to a crystal that really has none."], "caution": "The crystal's structure or ground state is in some doubt; see the notes after the results.", "values": {"band_gap_eV": 2.18, "gap_type": "indirect", "least_direct_gap_eV": 2.21, "sizes_of_the_largest_moments_within_atomic_spheres_μB": {"Mn": 3.21}}, "structure": {"cell": {"a": 12.267, "c": 6.386}, "sites": [["Cd", "3a", 0, 0, 0], ["Mn", "3b", 0, 0, 0.5], ["Cl", "18h", 0.0878, 0.9122, 0.2889]], "relaxed_in": "r²SCAN+U+rVV10 (U = 1.7 eV on Mn)", "starting_structure": "a calculated one from the Alexandria database"}, "ground_state": {"method": "r²SCAN+U+rVV10", "program": "dft", "energy_above_hull_meV_per_atom": 130, "band_gap_eV": 1.28, "magnetic_order": "antiferromagnetic"}, "notes_on_the_results": {"notes": ["The remaining notes are on the crystal's structure and ground state.", "Another structure of this formula, one built by analogy with a form of FeHfCl₆, in space group P-31c, lies 94 meV per atom below the crystal."]}, "run_times": {"this_property": ["HSE06 single point with band energies (16 atoms, 18 k-points, bands at 4 k-points, spin-polarised): 85 s on 16 vCPUs (Intel Xeon)."]}}